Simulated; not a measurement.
{"formula": "CaBiO3", "space_group": "C2/c", "property": "relaxed structure and formation energy", "method": {"name": "r²SCAN", "program": "dft", "known_error": "On oxides and halides in our tests, it missed measured formation enthalpies by 0.07 eV per atom and volumes by 1% on average. Its competing phases and elements may have used any of our builds. Put on one zero, their energies agreed within 0.13 meV per atom in nine of ten, but about one magnetic run in fifty ended in another state."}, "notes": ["A learned potential took the relaxation's first steps, and DFT finished it. No distortion of lower symmetry was looked for, except any that an order of spins or orbitals brings, so the crystal may be unstable against one.", "The values with spin–orbit coupling rest on a further run, with no atom moved. All the others leave it out. In our tests on four compounds of Pb, formation energies lay 0.12 eV per atom below measured enthalpies on average without the coupling, and 0.03 below with it.", "The hull is built from a list of measured and predicted phases of these elements, in the same method. Most of those were relaxed by a learned potential and then loosely by DFT, which in a few left the potential's cell as it was.", "Without spin–orbit coupling, which lowers free atoms of Tl, Pb, Bi and Po, the cohesive energy is too high.", "A label such as Bi1 counts that element's sites, in the structure's order.", "The formation energy is relative to fcc Ca, rhombohedral Bi and O₂ molecules.", "The gap in r²SCAN is typically 20 to 30% too narrow, by our tests."], "values": {"formation_energy_eV_per_atom": -1.976, "energy_above_hull_meV_per_atom": 39, "cohesive_energy_eV_per_atom": 4.55, "band_gap_eV": 1.28, "gap_is_direct": false, "least_direct_gap_eV": 1.49, "density_g_per_cm3": 6.77, "volume_Å3_per_atom": 14.56, "magnetic_order": "none", "formation_energy_with_spin_orbit_eV_per_atom": -1.88, "band_gap_with_spin_orbit_eV": 1.22, "least_direct_gap_with_spin_orbit_eV": 1.41, "dimensions_of_bonding": 3, "is_polar": false, "nearest_neighbours_Å": {"Bi–O": 2.1, "Ca–O": 2.33}, "neighbours": {"Ca": "7 O at 2.33 to 2.92 Å", "Bi1": "6 O (2 at 2.10, 2 at 2.12 and 2 at 2.13 Å) [BiO₆ octahedron, angles 85 to 95°]", "Bi2": "6 O (2 at 2.24, 2 at 2.37 and 2 at 2.42 Å)", "O1": "2 Bi at 2.13 and 2.37 Å and 2 Ca at 2.33 and 2.57 Å", "O2": "2 Bi at 2.12 and 2.24 Å and 2 Ca at 2.35 and 2.44 Å", "O3": "2 Bi at 2.10 and 2.42 Å and 3 Ca (1 at 2.38, 1 at 2.64 and 1 at 2.92 Å)"}, "shortest_distances_of_other_pairs_Å": {"Ca–Bi": 3.2, "Ca–Ca": 3.83, "Bi–Bi": 3.99}, "lowest_mixture_of_other_formulas": [{"formula": "Ca4Bi2O9", "space_group": "P2_1/c", "share_of_atoms": 0.643, "formation_energy_eV_per_atom": -2.258, "structure_is_by_analogy": true}, {"formula": "CaBi2O4", "space_group": "C2/c", "share_of_atoms": 0.2, "formation_energy_eV_per_atom": -1.875, "structure_is_from": "the Materials Project"}, {"formula": "Bi4O7", "space_group": "P-1", "share_of_atoms": 0.157, "formation_energy_eV_per_atom": -1.197, "structure_is_from": "the Materials Project"}], "energy_above_that_mixture_meV_per_atom": 39}, "structure": {"cell": {"a": 10.481, "b": 5.914, "c": 10.019, "beta": 110.29}, "sites": [["Ca", "8f", 0.1439, 0.1821, 0.6238], ["Bi", "4c", 0.25, 0.25, 0], ["Bi", "4e", 0, 0.2913, 0.25], ["O", "8f", 0.0695, 0.2267, 0.0521], ["O", "8f", 0.1572, 0.4344, 0.8097], ["O", "8f", 0.1883, 0.057, 0.3906]], "relaxed_in": "r²SCAN", "before_relaxation": {"source": "a calculated one from the Alexandria database", "space_group": "C2/c", "cell": {"a": 10.597, "b": 6.001, "c": 10.135, "beta": 110.51}, "sites": [["Ca", "8f", 0.1445, 0.1823, 0.624], ["Bi", "4c", 0.25, 0.25, 0], ["Bi", "4e", 0, 0.2889, 0.25], ["O", "8f", 0.0679, 0.225, 0.0528], ["O", "8f", 0.1581, 0.4359, 0.8083], ["O", "8f", 0.1856, 0.059, 0.3883]]}}, "notes_on_the_results": {"notes": ["Through its 7 O, Ca shares a face with 1 Bi, edges with 4 Ca and 4 Bi, and corners with 2 Ca and 3 Bi. Through its 6 O, Bi1 shares faces with 2 Ca, edges with 2 Ca, and corners with 4 Ca and 6 Bi (Bi–O–Bi 133 to 147°). Through its 6 O, Bi2 shares edges with 6 Ca, and corners with 2 Ca and 6 Bi (Bi–O–Bi 133 to 147°).", "Another structure of this formula, one from OQMD in space group R3, lies 39 meV per atom below the crystal. That structure has a formation energy of −2.016 eV per atom and 14.8 Å³ per atom, and is listed with 10 atoms in its primitive cell. On its own mesh of k-points, that structure's gap is 2.3 eV in r²SCAN.", "No moments survive from a start with parallel spins.", "The band gap is indirect, from a point near k = (0, 0.54, 0) to Γ. The least direct gap lies at the zone-boundary point k = (1, 0, 0). Here k is in the reciprocal axes of the conventional cell."]}, "run_times": {"relaxation_and_ground_state": ["The learned potential PET-MAD, first guess at the structure, which DFT may not use (20 atoms): 11 s on 4 vCPUs (AMD EPYC).", "r²SCAN single point, 2 runs (20 atoms): 7 s (24 k-points) and 18 s (32 k-points, spin-polarised) on 4 vCPUs (AMD EPYC).", "r²SCAN single point (20 atoms, 160 k-points): 13 s on 16 vCPUs (AMD EPYC).", "r²SCAN relaxation (20 atoms, 32 k-points, 7 steps): 11 s on 16 vCPUs (AMD EPYC).", "r²SCAN single point with band energies (20 atoms, 32 k-points, bands at 78 k-points): 12 s on 16 vCPUs (AMD EPYC).", "r²SCAN single point with band energies (20 atoms, 32 k-points, bands at 18 k-points): 13 s on 4 vCPUs (AMD EPYC).", "r²SCAN+SOC single point with band energies (20 atoms, 24 k-points, bands at 11 k-points): 14 s on 16 vCPUs (AMD EPYC).", "Together these used 17 vCPU-minutes."]}}